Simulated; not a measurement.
{"formula": "BaS3", "space_group": "P-42_1m", "property": "spin–orbit splittings at the band edges", "method": {"name": "r²SCAN with spin–orbit coupling", "program": "dft", "known_error": "In our tests on 11 semiconductors with no atom heavier than tellurium, r²SCAN's split-off energies were typically 5% under the measured ones (in Carrier and Wei, arXiv:cond-mat/0403409), while its gaps are usually too narrow, and its spin splittings have had only one test against measurement (Sakano et al., arXiv:1205.3005)."}, "notes": ["The bands, and so the gap, were made self-consistent with spin–orbit coupling, with no atom moved.", "Coordinates of k are in the reciprocal axes of the conventional cell.", "The remaining notes are on the crystal's structure and ground state.", "The gap in r²SCAN+rVV10 is typically 20 to 30% too narrow, by our tests."], "caution": "The crystal's structure or ground state is in some doubt; see the notes after the results.", "structure": {"cell": {"a": 6.874, "c": 4.16}, "sites": [["Ba", "2a", 0, 0, 0], ["S", "2c", 0, 0.5, 0.207], ["S", "4e", 0.1798, 0.6798, 0.4774]], "relaxed_in": "r²SCAN+rVV10", "starting_structure": "a calculated one from the Materials Project"}, "values": {"r²SCAN_gap_without_the_coupling_eV": 1.78, "r²SCAN_gap_with_the_coupling_eV": 1.76, "valence_top_at": "Γ", "conduction_bottom_at": "near k = (0, 0, 0.09)", "valence_spin_splitting_meV": 0, "valence_spin_splitting_coefficient_α_eV_Å": "under 0.05", "conduction_spin_splitting_meV": 0}, "measured": ["Measured on BaS3 (P-421m): band gap 2.51 eV (nanostructure, diffuse reflectance).", "Measured on BaS3 (P-421m): band gap 2.6 eV (film, 295 K, optical transmission).", "Measured on BaS3 (P-421m): optical gap 2.6 eV (give or take 0.1, at room temperature, from a Tauc plot of transmittance, on a polycrystalline film)."], "ground_state": {"method": "r²SCAN+rVV10", "program": "dft", "energy_above_hull_meV_per_atom": 0, "magnetic_order": "none"}, "notes_on_the_results": {"notes": ["Without the coupling, neither edge is a threefold level that lies clear of the other bands, so no split-off energy is given.", "Spins at the valence edge: the band's two branches lie within 1 meV of each other. Near Γ they have no splitting that is linear in k, or one with a coefficient under 0.05 eV Å.", "Spins at the conduction edge: the band's two branches lie within 1 meV of each other. The edge lies 0.142 Å⁻¹ from Γ, where time reversal makes them meet, and 7.4 meV lower than the band there. That is more than the splitting, so the edge has been moved by something else, and no Rashba coefficient describes it.", "The remaining notes are on the crystal's structure and ground state.", "Learned potentials relaxed some other structures of this formula and put them higher, and DFT didn't calculate them, so one may still be lower."]}, "run_times": {"this_property": ["r²SCAN single point, 2 runs (8 atoms): 2 s (48 k-points) and 9 s (192 k-points) on 4 vCPUs (Intel Xeon 6975P-C).", "r²SCAN single point with band energies, 3 runs (8 atoms, 48 k-points): from 5 s (bands at 8 k-points) to 11 s (bands at 54 k-points) on 4 vCPUs (Intel Xeon 6975P-C), summing to 21 s.", "r²SCAN+SOC single point with band energies (8 atoms, 48 k-points, with a search for the band edges): 36 s on 16 vCPUs (AMD EPYC).", "Together these used 12 vCPU-minutes."]}}